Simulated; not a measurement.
{"formula": "CaNi6Ge4", "space_group": "P-6m2", "property": "Bader charges", "method": {"name": "r²SCAN, with Bader's analysis of the density", "program": "our DFT code", "known_error": "In our tests on over 100 crystals, our DFT code's and VASP's mean charges of an element differed by 0.01 e in the median, and by about 0.3 e at most, in perchlorates, where our DFT code's match a calculation with all the electrons."}, "notes": ["Sites are numbered by element in the order of the structure's list, and are given only where an element's atoms differ by 0.05 e or more.", "A Bader charge is not an oxidation state: in a salt it's usually smaller, and in an alloy it also counts how the atoms share the space.", "Our own script averages the atoms' charges, and gives any maximum of the density on a bond between two like atoms of a non-metal or metalloid to those atoms.", "Electrons between the atoms, as in an electride, count as an atom's unless the density has a maximum there."], "values": {"mean_charges_e": {"Ca": 1.35, "Ni": -0.15, "Ge": -0.11}, "charges_of_unlike_sites_e": {"Ni1": -0.1, "Ni2": -0.2, "Ge1": -0.01, "Ge2": -0.14}, "mean_basin_volumes_Å3": {"Ca": 12.2, "Ni": 12.5, "Ge": 15.3}}, "structure": {"cell": {"a": 6.773, "c": 3.734}, "sites": [["Ca", "1a", 0, 0, 0], ["Ni", "3j", 0.5371, 0.4629, 0], ["Ni", "3k", 0.207, 0.793, 0.5], ["Ge", "1c", "1/3", "2/3", 0], ["Ge", "3k", 0.8086, 0.1914, 0.5]], "relaxed_in": "r²SCAN", "starting_structure": "a calculated one from the Open Quantum Materials Database"}, "ground_state": {"method": "r²SCAN", "program": "our DFT code", "energy_above_hull_meV_per_atom": 3, "magnetic_order": "none"}, "run_times": {"this_property": ["Our DFT code, r²SCAN single point with Bader charges (11 atoms, 832 k-points): 78 s on 4 vCPUs (AMD EPYC)."]}}